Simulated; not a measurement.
{"formula": "CoPS", "space_group": "Pca2_1", "property": "band gap under pressure", "method": {"name": "r²SCAN, from cells of slightly less and more volume with the shape and atoms relaxed, at 0 K", "program": "dft", "known_error": "In our tests of r²SCAN on nine mostly stiff crystals without moments, the gap's dE/d ln V was on average 1.0 eV from the measured one and its dE/dP 7 meV per GPa, though a soft crystal's error per GPa can be many times that."}, "notes": ["The remaining notes are on the crystal's structure and ground state.", "The gap in r²SCAN is typically 20 to 30% too narrow, by our tests."], "values": {"gap_slope_with_pressure_meV_per_GPa": 6.3, "gap_slope_with_log_volume_eV": -1.0, "least_direct_gap_slope_with_log_volume_eV": -1.97, "hydrostatic_bulk_modulus_GPa": 159}, "structure": {"cell": {"a": 5.401, "b": 5.422, "c": 5.39}, "sites": [["Co", "4a", 0.0044, 0.2464, 0], ["P", "4a", 0.1152, 0.1307, 0.3835], ["S", "4a", 0.1143, 0.6373, 0.1119]], "relaxed_in": "r²SCAN", "starting_structure": "a calculated one from the Open Quantum Materials Database"}, "ground_state": {"method": "r²SCAN", "program": "dft", "energy_above_hull_meV_per_atom": 0, "band_gap_eV": 1.41, "magnetic_order": "none"}, "notes_on_the_results": {"notes": ["With 2% less and more volume (steps of 0.02 in ln V), and the shape and atoms relaxed, the pressure changes by +3.33 and −3.02 GPa, which is a bulk modulus of 159 GPa. Each 1% of volume changes a by 0.33%, b by 0.34% and c by 0.33%.", "The r²SCAN gap changes by +19 meV when squeezed and by −21 meV when stretched, so dE/d ln V is −1.00 eV and dE/dP is 6.3 meV per GPa.", "The least direct gap changes by +39 meV when squeezed and by −40 meV when stretched, so its dE/d ln V is −1.97 eV and its dE/dP is 12.4 meV per GPa."]}, "run_times": {"this_property": ["r²SCAN relaxation in a fixed cell, 6 runs (12 atoms, 250 k-points): from 10 s (2 steps) to 19 s (4 steps) on 16 vCPUs (AMD EPYC), summing to 91 s.", "r²SCAN single point with band energies, 3 runs (12 atoms, 54 k-points): from 14 s (bands at 39 k-points) to 18 s (bands at 57 k-points) on 4 vCPUs (AMD EPYC), summing to 49 s.", "Together these used 28 vCPU-minutes."]}}